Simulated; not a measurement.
{"formula": "K5TlCl6", "space_group": "C2/m", "property": "refractive index and optical absorption", "method": {"name": "r²SCAN+rVV10 by independent particles, moved to HSE06's gap, without excitons, local fields, phonons or spin–orbit coupling", "program": "dft", "known_error": "In our tests on 54 crystals with direct gaps over 1.2 eV, it missed the refractive index measured below the gap by 3% on average, while Abbe numbers were about a quarter too high, and absorption near the edge was often only half the measured."}, "notes": ["If p, d or f levels of Tl form a band edge, spin–orbit coupling mixes them, which can shrink the spread between polarisations.", "The onsets share the error of HSE06's gap. In our tests on ten halides of Tl or Pb, HSE06 without spin–orbit coupling missed the measured gap by 0.3 eV on average, either way.", "In our tests on five halides of Tl or Pb, HSE06's gap with the coupling was 0.4 to 1.0 eV narrower than the measured one.", "Coordinates of k are in the reciprocal axes of the conventional cell.", "The remaining notes are on the crystal's structure and ground state.", "Without spin–orbit coupling, the gap in r²SCAN+rVV10 of a halide of Tl or Pb is typically about 10% too narrow.", "With spin–orbit coupling a gap in r²SCAN+rVV10 is usually too narrow, so it needn't be nearer the real one than the gap without."], "caution": "Some of these results are doubtful; see the notes after them.", "values": {"refractive_index_at_long_wavelengths": 1.64, "electronic_permittivity": 2.7, "refractive_index_at_589_nm": 1.67, "birefringence_at_long_wavelengths": 0.0, "birefringence_at_589_nm": 0.001, "abbe_number": 34, "onset_of_direct_absorption_at_1_per_μm_eV": 5.53, "onset_above_band_gap_eV": 0.02, "onset_of_direct_absorption_at_10_per_μm_eV": 5.76, "direct_absorption_at_589_nm_per_μm": 0, "efficiency_of_an_ideal_solar_cell_0.5_μm_thick_by_direct_absorption_percent": 0.0}, "structure": {"cell": {"a": 7.668, "b": 13.274, "c": 7.662, "beta": 109.49}, "sites": [["K", "2a", 0, 0, 0], ["K", "4g", 0, 0.3357, 0], ["K", "4h", 0, 0.1672, 0.5], ["Tl", "2d", 0, 0.5, 0.5], ["Cl", "4i", 0.2449, 0, 0.7522], ["Cl", "8j", 0.2458, 0.1695, 0.2463]], "relaxed_in": "r²SCAN+rVV10", "starting_structure": "a calculated one from the Alexandria database"}, "ground_state": {"method": "r²SCAN+rVV10", "program": "dft", "energy_above_hull_meV_per_atom": 6, "magnetic_order": "none"}, "notes_on_the_results": {"notes": ["Every transition is moved up by 0.61 eV, which makes the least direct gap 5.51 eV, as in HSE06. That is also its band gap.", "The transition across r²SCAN+rVV10's least direct gap, at the zone-boundary point k = (0, 0, 0.5), is allowed: its Kane energy 2|p|²/m is 1.54 eV, as a mean over polarisations.", "Some polarisation reaches 1 per μm at 5.51 eV, and at 5.74 eV all of them do, a spread of 0.23 eV. The first polarisation lies nearly perpendicular to the ab plane and the last along b, 90° apart.", "Up to 13 eV, the mean ε₂, smoothed by 0.1 eV, has peaks of 3.0 at 6.1 eV, 4.8 at 7.3 eV, 3.4 at 10.0 eV and 3.2 at 11.9 eV.", "Spin–orbit coupling, which is left out, narrows the least direct gap by 0.36 eV, and may move the onsets by as much."]}, "run_times": {"this_property": ["HSE06 single point with band energies (12 atoms, 20 k-points, bands at 5 k-points): 18 s on 16 vCPUs (Intel Xeon).", "r²SCAN+rVV10 single point with independent-particle optics (12 atoms, 60 k-points, 115 bands, k·p interpolation between the k-points): 72 s on 4 vCPUs (Intel Xeon).", "r²SCAN+rVV10 single point with independent-particle optics (12 atoms, 60 k-points, 1 k-point for the optics, 36 empty bands): 40 s on 4 vCPUs (Intel Xeon).", "Together these used 12 vCPU-minutes."]}}